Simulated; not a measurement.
{"formula": "Cr2MnSi", "space_group": "Immm", "property": "electric field gradients and quadrupole couplings", "method": {"name": "r²SCAN", "program": "dft", "known_error": "In our tests on 74 crystals, none a known magnet or with a U, 83 quadrupole couplings lay typically 10% from the measured ones, but small ones can be far off, and in four salts with nearly degenerate d orbitals Fe's Mössbauer splittings were mostly 1.6 to 3 times too large."}, "notes": ["The gradients are for atoms at rest. Vzz is the tensor's principal value of largest size. A coupling is the size of eQVzz/h, for the isotope's tabulated quadrupole moment Q (Stone, IAEA, INDC(NDS)-0833, 2021).", "The gradients are those of the magnetic state, whose order, uneven filling of the orbitals or slight distortion can give a site a gradient or an asymmetry that the structure's symmetry forbids. Where it makes a site's atoms differ, the largest is given. An NQR line leaves out the hyperfine field of that order, which would split it.", "The remaining notes are on the crystal's structure and ground state.", "r²SCAN puts the magnetic metals Cr, Fe and Co too low in energy beside many of their compounds, so one that has been made can seem unstable, most of all where that element is among its competing phases.", "r²SCAN can give a metal moments that are too large, or that the real one lacks, and can choose the wrong order."], "caution": "Some of these results are doubtful; see the notes after them.", "structure": {"cell": {"a": 2.905, "b": 3.843, "c": 8.078}, "sites": [["Cr", "4i", 0, 0, 0.2465], ["Mn", "2b", 0, 0.5, 0.5], ["Si", "2d", 0.5, 0, 0.5]], "relaxed_in": "r²SCAN", "starting_structure": "a calculated one from the Alexandria database"}, "values": {"sites": {"Cr": {"Vzz_1e21_V_per_m2": 0.88, "asymmetry": 0.21, "isotope": "53Cr", "quadrupole_coupling_size_MHz": 3.2, "highest_NQR_line_MHz": 1.61}, "Mn": {"Vzz_1e21_V_per_m2": -3.64, "asymmetry": 0.79, "Vzz_axis": "along b", "isotope": "55Mn", "quadrupole_coupling_size_MHz": 29.0, "highest_NQR_line_MHz": 7.96}, "Si": {"Vzz_1e21_V_per_m2": -1.65, "asymmetry": 0.97}}}, "ground_state": {"method": "r²SCAN", "program": "dft", "energy_above_hull_meV_per_atom": 121, "magnetic_order": "antiferromagnetic"}, "notes_on_the_results": {"notes": ["By Löwdin's projections, Mn's d orbitals hold 6.09 electrons, and dxy + dx²−y² − (dxz + dyz)/2 − dz² is −0.26, with z along the axis of Vzz. These counts move charge from anions to cations, so they compare only between sites with like neighbours, and to about 0.03 electron. A positive imbalance makes Vzz more positive, but uneven p orbitals, which aren't counted, often outweigh it.", "At Cr and Si, a coarser mesh of k-points may change the gradient by up to a quarter, or by 0.04 × 10²¹ V/m² where it is small.", "Where the asymmetry is near 1, Vzz's sign and axis say little."]}, "run_times": {"this_property": ["r²SCAN single point with electric field gradients, 2 runs (8 atoms, spin-polarised): 43 s (1,936 k-points) and 84 s (4,200 k-points) on 16 vCPUs (AMD EPYC).", "r²SCAN single point (8 atoms, 980 k-points, spin-polarised): 27 s on 16 vCPUs (AMD EPYC).", "Together these used 41 vCPU-minutes."]}}